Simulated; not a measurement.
{"formula": "MnZr4(PO4)6", "space_group": "R-3", "property": "dielectric response", "method": {"name": "r²SCAN+U (U = 1.7 eV on Mn) finite displacements for the vibrations and the Born charges, by forces and Berry phases, and HSE06 perturbation theory for the electronic permittivity, at 0 K, in its magnetic order", "program": "dft", "known_error": "In our tests of this method on magnetic insulators in which HSE06 gave a value, most of them with a U, the electronic permittivity was typically 5% from the measured one (12 crystals, whose mean errors reached 10%), and the static one typically 7% (15, many measured at room temperature, whose mean errors reached 21%)."}, "notes": ["Perturbation theory here doesn't take r²SCAN with spin, so the electronic permittivity is HSE06's, on the same structure.", "The indices and the reflectance, at normal incidence, hold well below the gap and above the vibrations, and the polarisability is by Clausius and Mossotti's relation. A single permittivity is a mean over directions, and the single index and the reflectance follow from the mean electronic permittivity. The principal indices are listed lowest first, and the birefringence is their spread.", "Tensors have x along a and y in the plane of a and b, and a Born tensor is that of the atom at its site's listed position, with a row for each direction of the field. An element's sites are numbered in the structure's order.", "The listed frequencies are harmonic, at Γ and transverse, with each degenerate set given once. Stability away from Γ wasn't calculated.", "The remaining notes are on the crystal's structure and ground state.", "In our tests on oxides of divalent Mn or Ni, the gap in r²SCAN with a U was mostly too narrow, by up to 1.8 eV.", "r²SCAN+U can choose the wrong magnetic order, or give one to a crystal that really has none."], "caution": "The crystal's structure or ground state is in some doubt; see the notes after the results.", "values": {"static_permittivity": 9.05, "electronic_permittivity": 2.81, "ionic_permittivity": 6.25, "refractive_index": 1.68, "principal_refractive_indices": [1.669, 1.679, 1.679], "birefringence": 0.01, "reflectance_below_the_gap": 0.064, "electronic_polarisability_Å3_per_formula_unit": 44.8, "static_permittivity_tensor": [[9.26, 0, 0], [0, 9.26, 0], [0, 0, 8.65]], "electronic_permittivity_tensor": [[2.82, 0, 0], [0, 2.82, 0], [0, 0, 2.79]], "born_charges_e": [{"site": "Mn", "mean": 2.54, "tensor": [[2.25, -0.07, 0], [0.07, 2.25, 0], [0, 0, 3.12]]}, {"site": "Zr1", "mean": 5.36, "tensor": [[5.13, -0.14, 0], [0.14, 5.13, 0], [0, 0, 5.81]]}, {"site": "Zr2", "mean": 5.56, "tensor": [[5.85, 0.07, 0], [-0.07, 5.85, 0], [0, 0, 4.96]]}, {"site": "P", "mean": 4.27, "tensor": [[4.39, -0.21, 0.07], [-0.26, 4.61, -0.19], [0.93, 0.22, 3.81]]}, {"site": "O1", "mean": -1.97, "tensor": [[-1.45, 0.6, 0.61], [0.61, -2.24, -1.11], [0.45, -1.08, -2.23]]}, {"site": "O2", "mean": -2.11, "tensor": [[-1.52, 0.9, 0.26], [1.04, -3.41, -0.72], [0.51, -1.0, -1.39]]}, {"site": "O3", "mean": -2.1, "tensor": [[-1.39, 0.77, -0.76], [0.66, -2.49, 1.3], [-0.79, 1.27, -2.42]]}, {"site": "O4", "mean": -2.15, "tensor": [[-2.02, 1.18, -0.21], [1.12, -2.53, 0.32], [-0.32, 0.56, -1.89]]}], "infrared_active_frequencies_cm-1": [87, 100, 120, 134, 155, 166, 190, 193, 227, 232, 251, 261, 281, 306, 319, 322, 375, 418, 422, 441, 544, 556, 574, 575, 628, 648, 944, 996, 999, 1059, 1062, 1089, 1148, 1251], "permittivity_that_each_adds": [0.19, 0.24, 0.07, 0.01, 0.32, 0.06, 0.12, 0.52, 0.05, 0.08, 0.17, 0.03, 1.26, 0.46, 1.01, 0.43, 0.15, 0.02, 0.0, 0.0, 0.02, 0.0, 0.0, 0.0, 0.08, 0.0, 0.34, 0.1, 0.1, 0.17, 0.07, 0.09, 0.05, 0.01], "other_optical_frequencies_cm-1": [81, 88, 112, 116, 143, 159, 174, 180, 219, 229, 247, 253, 291, 298, 328, 359, 414, 426, 434, 435, 545, 562, 585, 588, 636, 665, 946, 1001, 1008, 1060, 1073, 1081, 1089, 1213], "highest_polar_longitudinal_frequency_cm-1": 1276}, "structure": {"cell": {"a": 8.902, "c": 21.799}, "sites": [["Mn", "3a", 0, 0, 0], ["Zr", "6c", 0, 0, 0.1472], ["Zr", "6c", 0, 0, 0.3667], ["P", "18f", 0.0135, 0.2956, 0.7456], ["O", "18f", 0.0166, 0.1983, 0.6891], ["O", "18f", 0.02, 0.2057, 0.416], ["O", "18f", 0.0181, 0.1999, 0.8039], ["O", "18f", 0.0301, 0.8434, 0.923]], "relaxed_in": "r²SCAN+U (U = 1.7 eV on Mn)", "starting_structure": "a calculated one from the Open Quantum Materials Database"}, "ground_state": {"method": "r²SCAN+U", "program": "dft", "energy_above_hull_meV_per_atom": 2, "magnetic_order": "ferromagnetic", "kind_of_order_is_decided_in_this_method": false}, "notes_on_the_results": {"notes": ["Of the 6.25 that the ions add to the mean permittivity, 1.26 comes from the vibration at 281 cm⁻¹ (kinetic energy 57% O and 37% Zr), 1.01 from that at 319 cm⁻¹ (73% O and 20% Zr) and 0.52 from that at 193 cm⁻¹ (48% O and 45% Mn). The lowest vibration that adds 0.1 or more is at 87 cm⁻¹ (61% O and 28% Mn), and adds 0.19. The polar vibrations' mean frequency, weighted by what each adds and taken over inverse squares, is 219 cm⁻¹.", "The lowest optical vibration's kinetic energy is 81% O and 16% Zr, and the highest one's 66% O and 34% P.", "The structure's symmetry forbids piezoelectricity.", "For comparison, the crystal was relaxed again and calculated wholly in PBEsol, with a U of 3.9 eV on Mn. Its volume there is the same. Its gap on the k-mesh is then 4.12 eV. That gives a mean electronic permittivity of 3.15 and a static one of 9.81, with the lowest vibration at 81 cm⁻¹. That relaxation, and any run in PBEsol with phonons or Berry phases, count in this record's times, but not in its values.", "The remaining notes are on the crystal's structure and ground state.", "The magnetic order is undecided, since the lowest states are too close to rank with confidence. The spins lie 8.9 Å or more apart and hardly couple, so they would be paramagnetic at all but the lowest temperatures.", "The gap depends on the order: in r²SCAN+U and on the same k-points, another state, with opposed spins and no net moment, has a gap that is 0.06 eV wider."]}, "run_times": {"this_property": ["r²SCAN+U finite-difference Γ-point phonons with their ground state (35 atoms, 3×3×3 k-mesh, spin-polarised): 9.8 min on 16 vCPUs (AMD EPYC).", "r²SCAN+U single point with Berry-phase polarisation, 36 runs (35 atoms, 3×3×3 k-mesh, spin-polarised): 8 to 37 s each on 16 vCPUs, summing to 16 min.", "HSE06 single point (35 atoms, 9 k-points, spin-polarised): 34 s on 16 vCPUs (AMD EPYC).", "HSE06 DFPT permittivity and Born charges with their ground state (35 atoms, 9 k-points, further k-points of its own for the field's response, spin-polarised): 5.1 min on 32 vCPUs (AMD EPYC).", "PBEsol+U single point (35 atoms, 3×3×3 k-mesh, spin-polarised): 20 s on 4 vCPUs (AMD EPYC).", "PBEsol+U single point (35 atoms, 98 k-points, spin-polarised): 15 s on 16 vCPUs (AMD EPYC).", "PBEsol+U relaxation (35 atoms, 3×3×3 k-mesh, spin-polarised, 6 steps): 17 s on 16 vCPUs (AMD EPYC).", "PBEsol+U single point with band energies, 2 runs (35 atoms, 98 k-points, spin-polarised): 27 s (bands at 14 k-points) and 32 s (bands at 43 k-points) on 16 vCPUs (AMD EPYC).", "PBEsol+U DFPT Γ-point phonons, permittivity and Born charges with their ground state (35 atoms, 3×3×3 k-mesh, further k-points of its own for the field's response, spin-polarised): 2.2 min on 16 vCPUs (AMD EPYC).", "Together these used 11 vCPU-hours."]}}